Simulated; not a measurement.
{"series": "Crystals of Zr with 2 ligands bound by 1 O, 2 ligands bound by 2 O", "what_changes": "the ligands, or the crystal's form", "about": "These values are gathered from the members' own records, and the series may have further members that aren't given here. A pair of members is compared in the methods that have both. The methods disagree on it if two put it in opposite orders, each by more than any stated margin, and it's otherwise too close to tell if one is within that margin. Signs are counted likewise. A percentage is null where the mean size is within the margin. Agreement between methods doesn't show that they're right.", "quantities": [{"quantity": "the static energy of sublimation, in kJ/mol", "methods_and_checks": ["Plane-wave PAW DFT in VASP 6.6.1, at 520 eV, without spin–orbit coupling. rev-vdW-DF2 relaxed the crystal, with its cell and in its starting symmetry unless a mode at Γ proved clearly unstable, and the free molecule. r²SCAN-D4, r²SCAN+rVV10 and, in all but the dearest crystals, PBE0-D4 are single points on those structures. The compound is taken to stay this crystal and to evaporate whole: melting, other crystal forms, the loss of a ligand and decomposition weren't calculated, so a value doesn't show that it can be sublimed. In a check against measurements, rev-vdW-DF2 met our marks for enthalpies and temperatures, but missed our mark for changes between like compounds. They're mostly halides, carbonyls, cyclopentadienyls and β-diketonates, with no amide or alkoxide. Some vibrations, single points and gases' shapes were redone after its first scores. On 69 measured crystals the enthalpy's mean error was 13% in rev-vdW-DF2, 13% in r²SCAN-D4, 19% in r²SCAN+rVV10 and 11% in PBE0-D4, with biases of +8%, +3%, +17% and +3%. Part of that is the measurements', as two of one compound differ by 13% on average, in the 39 that have several. In rev-vdW-DF2 the change between 92 like pairs was off by 14 kJ/mol (81% of its mean size), with the right sign in 40 of the 53 changes of 10 kJ/mol or more. On 29, the kelvins at which a measured pressure is reached were off by 8%, 12%, 8% and 12%, in that order of methods, and the pressures by a mean 1.0, 1.6, 1.0 and 1.7 powers of ten. For the 16 metal-organics, hypothetical packings included, log10 of the calculated pressure over the measured one averaged +1.2, +1.9, +0.1 and +2.4, and 9 M(acac)3's entropies of sublimation were 12 to 20% too high, which r²SCAN+rVV10's high enthalpies offset. Hypothetical packings were off by 24% in 25 enthalpies and 15% in 6 temperatures, in rev-vdW-DF2. The worst temperature, ZrBr4's, was off by -44%."], "members": [{"member": "Zr(mmp)2(OtBu)2 (mmp is COCC(C)(C)[O-]; OtBu is CC(C)(C)[O-]) in P2_12_12_1, COD 7204313", "rev-vdW-DF2": 130.5, "r²SCAN-D4": 115.5, "r²SCAN+rVV10": 135.2, "PBE0-D4": 108.8}, {"member": "Zr(C6H10NO2)2(OtBu)2 (C6H10NO2 is CC([O-])=CC(=O)N(C)C; OtBu is CC(C)(C)[O-]) in C2/c, hypothetical, packed as its analogue in COD 4072500", "note": "Free Zr(C6H10NO2)2(OtBu)2 has 2 modes under 15 cm⁻¹ in size. Unless it's only a group's turning, such a mode swings too far in the harmonic model, and each may overstate the pressure two to four times.", "rev-vdW-DF2": 156.0, "r²SCAN-D4": 142.8, "r²SCAN+rVV10": 163.3, "PBE0-D4": 135.7}, {"member": "Zr(C8H14NO2)2(OiPr)2 (C8H14NO2 is CCN(CC)C(=O)C=C(C)[O-]; OiPr is CC(C)[O-]) in P2_1/c, COD 7204672", "rev-vdW-DF2": 176.7, "r²SCAN-D4": 161.3, "r²SCAN+rVV10": 186.8, "PBE0-D4": 148.9}, {"member": "Zr(C8H13O3)2(OiPr)2 (C8H13O3 is CC([O-])=CC(=O)OC(C)(C)C; OiPr is CC(C)[O-]) in C2/c, COD 7204673", "rev-vdW-DF2": 140.8, "r²SCAN-D4": 123.9, "r²SCAN+rVV10": 143.3, "PBE0-D4": 122.1}, {"member": "Zr(C11H19O4)2(OtBu)2 (C11H19O4 is CC(C)(C)OC(=O)C=C([O-])OC(C)(C)C; OtBu is CC(C)(C)[O-]) in P-1, COD 7000239", "rev-vdW-DF2": 158.5, "r²SCAN-D4": 138.2, "r²SCAN+rVV10": 163.2, "PBE0-D4": 133.5}, {"member": "Zr(C9H19O4Si2)2(OSiMe3)2 (C9H19O4Si2 is C[Si](C)(C)OC(=O)C=C([O-])O[Si](C)(C)C; OSiMe3 is C[Si](C)(C)[O-]) in C2/c, COD 7000244", "note": "The relaxed volume is unusually far from the measured one.", "rev-vdW-DF2": 164.9, "r²SCAN-D4": 145.6, "r²SCAN+rVV10": 161.5, "PBE0-D4": 156.5}], "agreement": {"margin": 2.0, "all methods": {"on_each_member's_sign": {"agree": 6, "disagree": 0}, "on_each_pair's_order": {"agree": 11, "disagree": 2, "too_close_to_tell": 2}}, "r²SCAN-D4 against rev-vdW-DF2": {"on_each_member's_sign": {"agree": 6, "disagree": 0}, "on_each_pair's_order": {"agree": 14, "disagree": 1}, "mean_difference": -16.7, "mean_absolute_difference_as_percent_of_the_mean_size": 10.8, "mean_absolute_difference_in_changes_between_members_as_percent_of_their_mean_size": 16.3}, "r²SCAN+rVV10 against rev-vdW-DF2": {"on_each_member's_sign": {"agree": 6, "disagree": 0}, "on_each_pair's_order": {"agree": 12, "disagree": 0, "too_close_to_tell": 3}, "mean_difference": 4.32, "mean_absolute_difference_as_percent_of_the_mean_size": 3.5, "mean_absolute_difference_in_changes_between_members_as_percent_of_their_mean_size": 26.8}, "PBE0-D4 against rev-vdW-DF2": {"on_each_member's_sign": {"agree": 6, "disagree": 0}, "on_each_pair's_order": {"agree": 13, "disagree": 2}, "mean_difference": -20.3, "mean_absolute_difference_as_percent_of_the_mean_size": 13.1, "mean_absolute_difference_in_changes_between_members_as_percent_of_their_mean_size": 38.4}}}, {"quantity": "the temperature at which the crystal's vapour pressure is 133 Pa, in K", "methods_and_checks": ["Plane-wave PAW DFT in VASP 6.6.1, at 520 eV, without spin–orbit coupling. rev-vdW-DF2 relaxed the crystal, with its cell and in its starting symmetry unless a mode at Γ proved clearly unstable, and the free molecule. r²SCAN-D4, r²SCAN+rVV10 and, in all but the dearest crystals, PBE0-D4 are single points on those structures. The compound is taken to stay this crystal and to evaporate whole: melting, other crystal forms, the loss of a ligand and decomposition weren't calculated, so a value doesn't show that it can be sublimed. Every method shares rev-vdW-DF2's harmonic vibrations. The crystal has no thermal expansion or disorder, which overstates the entropy of sublimation and the pressure. The gas is ideal, with one conformer and any mirror image. Above its melting point the real pressure is the liquid's, which is lower. In a check against measurements, rev-vdW-DF2 met our marks for enthalpies and temperatures, but missed our mark for changes between like compounds. They're mostly halides, carbonyls, cyclopentadienyls and β-diketonates, with no amide or alkoxide. Some vibrations, single points and gases' shapes were redone after its first scores. On 69 measured crystals the enthalpy's mean error was 13% in rev-vdW-DF2, 13% in r²SCAN-D4, 19% in r²SCAN+rVV10 and 11% in PBE0-D4, with biases of +8%, +3%, +17% and +3%. Part of that is the measurements', as two of one compound differ by 13% on average, in the 39 that have several. In rev-vdW-DF2 the change between 92 like pairs was off by 14 kJ/mol (81% of its mean size), with the right sign in 40 of the 53 changes of 10 kJ/mol or more. On 29, the kelvins at which a measured pressure is reached were off by 8%, 12%, 8% and 12%, in that order of methods, and the pressures by a mean 1.0, 1.6, 1.0 and 1.7 powers of ten. For the 16 metal-organics, hypothetical packings included, log10 of the calculated pressure over the measured one averaged +1.2, +1.9, +0.1 and +2.4, and 9 M(acac)3's entropies of sublimation were 12 to 20% too high, which r²SCAN+rVV10's high enthalpies offset. Hypothetical packings were off by 24% in 25 enthalpies and 15% in 6 temperatures, in rev-vdW-DF2. The worst temperature, ZrBr4's, was off by -44%."], "members": [{"member": "Zr(C6H10NO2)2(OtBu)2 (C6H10NO2 is CC([O-])=CC(=O)N(C)C; OtBu is CC(C)(C)[O-]) in C2/c, hypothetical, packed as its analogue in COD 4072500", "note": "Free Zr(C6H10NO2)2(OtBu)2 has 2 modes under 15 cm⁻¹ in size. Unless it's only a group's turning, such a mode swings too far in the harmonic model, and each may overstate the pressure two to four times.", "rev-vdW-DF2": 401.0, "r²SCAN-D4": 365.0, "r²SCAN+rVV10": 420.0, "PBE0-D4": 346.0}, {"member": "Zr(C9H19O4Si2)2(OSiMe3)2 (C9H19O4Si2 is C[Si](C)(C)OC(=O)C=C([O-])O[Si](C)(C)C; OSiMe3 is C[Si](C)(C)[O-]) in C2/c, COD 7000244", "note": "The relaxed volume is unusually far from the measured one.", "rev-vdW-DF2": 409.0, "r²SCAN-D4": 359.0, "r²SCAN+rVV10": 400.0, "PBE0-D4": 387.0}], "agreement": {"margin": 5.0, "all methods": {"on_each_member's_sign": {"agree": 2, "disagree": 0}, "on_each_pair's_order": {"agree": 0, "disagree": 1}}, "r²SCAN-D4 against rev-vdW-DF2": {"on_each_member's_sign": {"agree": 2, "disagree": 0}, "on_each_pair's_order": {"agree": 0, "disagree": 1}, "mean_difference": -43.0, "mean_absolute_difference_as_percent_of_the_mean_size": 10.6, "mean_absolute_difference_in_changes_between_members_as_percent_of_their_mean_size": 175.0}, "r²SCAN+rVV10 against rev-vdW-DF2": {"on_each_member's_sign": {"agree": 2, "disagree": 0}, "on_each_pair's_order": {"agree": 0, "disagree": 1}, "mean_difference": 5.0, "mean_absolute_difference_as_percent_of_the_mean_size": 3.5, "mean_absolute_difference_in_changes_between_members_as_percent_of_their_mean_size": 350.0}, "PBE0-D4 against rev-vdW-DF2": {"on_each_member's_sign": {"agree": 2, "disagree": 0}, "on_each_pair's_order": {"agree": 1, "disagree": 0}, "mean_difference": -38.5, "mean_absolute_difference_as_percent_of_the_mean_size": 9.5, "mean_absolute_difference_in_changes_between_members_as_percent_of_their_mean_size": 412.5}}}]}